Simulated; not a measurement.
{"series": "Ions by the loss of Me from SnMe(NMe2)ₙ, in the gas", "what_changes": "the number of NMe2 ligands, n", "about": "These values are gathered from the members' own records, and the series may have further members that aren't given here. A pair of members is compared in the methods that have both. The methods disagree on it if two put it in opposite orders, each by more than any stated margin, and it's otherwise too close to tell if one is within that margin. Signs are counted likewise. A percentage is null where the mean size is within the margin. Agreement between methods doesn't show that they're right.", "quantities": [{"quantity": "the threshold at 0 K of dissociative attachment, with the electron on what is lost, in eV", "methods_and_checks": ["A threshold is the least energy that an electron has to bring for the parts at rest, with no barrier or resonance calculated, and a negative one means that the step gives out energy. Single points in PySCF, in a triple-zeta basis with diffuse functions (quadruple zeta for CCSD(T)), on ωB97X-D3(BJ) structures, with a shared spin–orbit shift and, unless the value is vertical, zero-point energy. A member may never have been made. Each ion has the lowest form that any start reached. Other isomers weren't searched for, and may lie lower. Thresholds of attachment aren't checked against measurements."], "members": [{"member": "e⁻ + SnMe → Sn + CH3⁻", "note": "One determinant may give only part of the spin–orbit lowering of the free Sn, so thresholds that produce it may be too high.", "ωB97M-V": 2.21, "PBE0-D3(BJ)": 2.3, "r²SCAN-D4": 2.24, "B2GP-PLYP-D3(BJ)": 2.26, "CCSD(T)": 2.16}, {"member": "e⁻ + SnMe(NMe2) → Sn(NMe2) + CH3⁻", "ωB97M-V": 2.41, "PBE0-D3(BJ)": 2.46, "r²SCAN-D4": 2.37, "B2GP-PLYP-D3(BJ)": 2.44, "CCSD(T)": 2.41}, {"member": "e⁻ + SnMe(NMe2)2 → Sn(NMe2)2 + CH3⁻", "ωB97M-V": 0.9, "PBE0-D3(BJ)": 1.06, "r²SCAN-D4": 1.05, "B2GP-PLYP-D3(BJ)": 0.87}, {"member": "e⁻ + SnMe(NMe2)3 → Sn(NMe2)3 + CH3⁻", "ωB97M-V": 2.67, "PBE0-D3(BJ)": 2.59, "r²SCAN-D4": 2.31, "B2GP-PLYP-D3(BJ)": 2.64}], "agreement": {"margin": 0.05, "all methods": {"on_each_member's_sign": {"agree": 4, "disagree": 0}, "on_each_pair's_order": {"agree": 5, "disagree": 1}}, "PBE0-D3(BJ) against ωB97M-V": {"on_each_member's_sign": {"agree": 4, "disagree": 0}, "on_each_pair's_order": {"agree": 6, "disagree": 0}, "mean_difference": 0.055, "mean_absolute_difference_as_percent_of_the_mean_size": 4.6, "mean_absolute_difference_in_changes_between_members_as_percent_of_their_mean_size": 13.8}, "r²SCAN-D4 against ωB97M-V": {"on_each_member's_sign": {"agree": 4, "disagree": 0}, "on_each_pair's_order": {"agree": 5, "disagree": 1}, "mean_difference": -0.055, "mean_absolute_difference_as_percent_of_the_mean_size": 7.1, "mean_absolute_difference_in_changes_between_members_as_percent_of_their_mean_size": 29.0}, "B2GP-PLYP-D3(BJ) against ωB97M-V": {"on_each_member's_sign": {"agree": 4, "disagree": 0}, "on_each_pair's_order": {"agree": 6, "disagree": 0}, "mean_difference": 0.005, "mean_absolute_difference_as_percent_of_the_mean_size": 1.7, "mean_absolute_difference_in_changes_between_members_as_percent_of_their_mean_size": 5.4}, "CCSD(T) against ωB97M-V": {"on_each_member's_sign": {"agree": 2, "disagree": 0}, "on_each_pair's_order": {"agree": 1, "disagree": 0}, "mean_difference": -0.025, "mean_absolute_difference_as_percent_of_the_mean_size": 1.1, "mean_absolute_difference_in_changes_between_members_as_percent_of_their_mean_size": 25.0}}}, {"quantity": "the threshold at 0 K of dissociative ionisation, in eV", "methods_and_checks": ["A threshold is the least energy that an electron has to bring for the parts at rest, with no barrier or resonance calculated, and a negative one means that the step gives out energy. Single points in PySCF, in a triple-zeta basis with diffuse functions (quadruple zeta for CCSD(T)), on ωB97X-D3(BJ) structures, with a shared spin–orbit shift and, unless the value is vertical, zero-point energy. A member may never have been made. Each ion has the lowest form that any start reached. Other isomers weren't searched for, and may lie lower. The check that follows covers only the members that are marked as within it. On 16 measured thresholds of dissociative ionisation (of halomethanes, three hydrides and three carbonyls), ωB97M-V is off by a mean of 0.25 eV (2.1%), which passes the limit of 3% that was set beforehand, as do its trends."], "members": [{"member": "e⁻ + SnMe → Sn⁺ + CH3 + 2 e⁻", "ωB97M-V": 9.3, "PBE0-D3(BJ)": 9.38, "r²SCAN-D4": 9.36, "B2GP-PLYP-D3(BJ)": 9.27, "CCSD(T)": 9.35}, {"member": "e⁻ + SnMe(NMe2) → Sn(NMe2)⁺ + CH3 + 2 e⁻", "ωB97M-V": 8.78, "PBE0-D3(BJ)": 8.73, "r²SCAN-D4": 8.65, "B2GP-PLYP-D3(BJ)": 8.63, "CCSD(T)": 8.76}, {"member": "e⁻ + SnMe(NMe2)2 → Sn(NMe2)2⁺ + CH3 + 2 e⁻", "ωB97M-V": 8.07, "PBE0-D3(BJ)": 7.95, "r²SCAN-D4": 7.81, "B2GP-PLYP-D3(BJ)": 7.89}, {"member": "e⁻ + SnMe(NMe2)3 → Sn(NMe2)3⁺ + CH3 + 2 e⁻", "ωB97M-V": 9.0, "PBE0-D3(BJ)": 8.86, "r²SCAN-D4": 8.7, "B2GP-PLYP-D3(BJ)": 8.82}], "agreement": {"margin": 0.05, "all methods": {"on_each_member's_sign": {"agree": 4, "disagree": 0}, "on_each_pair's_order": {"agree": 5, "disagree": 0, "too_close_to_tell": 1}}, "PBE0-D3(BJ) against ωB97M-V": {"on_each_member's_sign": {"agree": 4, "disagree": 0}, "on_each_pair's_order": {"agree": 6, "disagree": 0}, "mean_difference": -0.0575, "mean_absolute_difference_as_percent_of_the_mean_size": 1.1, "mean_absolute_difference_in_changes_between_members_as_percent_of_their_mean_size": 18.7}, "r²SCAN-D4 against ωB97M-V": {"on_each_member's_sign": {"agree": 4, "disagree": 0}, "on_each_pair's_order": {"agree": 5, "disagree": 0, "too_close_to_tell": 1}, "mean_difference": -0.158, "mean_absolute_difference_as_percent_of_the_mean_size": 2.1, "mean_absolute_difference_in_changes_between_members_as_percent_of_their_mean_size": 30.9}, "B2GP-PLYP-D3(BJ) against ωB97M-V": {"on_each_member's_sign": {"agree": 4, "disagree": 0}, "on_each_pair's_order": {"agree": 6, "disagree": 0}, "mean_difference": -0.135, "mean_absolute_difference_as_percent_of_the_mean_size": 1.5, "mean_absolute_difference_in_changes_between_members_as_percent_of_their_mean_size": 12.3}, "CCSD(T) against ωB97M-V": {"on_each_member's_sign": {"agree": 2, "disagree": 0}, "on_each_pair's_order": {"agree": 1, "disagree": 0}, "mean_difference": 0.015, "mean_absolute_difference_as_percent_of_the_mean_size": 0.4, "mean_absolute_difference_in_changes_between_members_as_percent_of_their_mean_size": 13.5}}}, {"quantity": "the threshold at 0 K of dissociative attachment, with the electron on what remains, in eV", "methods_and_checks": ["A threshold is the least energy that an electron has to bring for the parts at rest, with no barrier or resonance calculated, and a negative one means that the step gives out energy. Single points in PySCF, in a triple-zeta basis with diffuse functions (quadruple zeta for CCSD(T)), on ωB97X-D3(BJ) structures, with a shared spin–orbit shift and, unless the value is vertical, zero-point energy. A member may never have been made. Each ion has the lowest form that any start reached. Other isomers weren't searched for, and may lie lower. Thresholds of attachment aren't checked against measurements."], "members": [{"member": "e⁻ + SnMe → Sn⁻ + CH3", "ωB97M-V": 1.15, "PBE0-D3(BJ)": 0.98, "r²SCAN-D4": 0.75, "B2GP-PLYP-D3(BJ)": 1.09, "CCSD(T)": 0.98}, {"member": "e⁻ + SnMe(NMe2) → Sn(NMe2)⁻ + CH3", "ωB97M-V": 1.84, "PBE0-D3(BJ)": 1.68, "r²SCAN-D4": 1.48, "B2GP-PLYP-D3(BJ)": 1.81, "CCSD(T)": 1.79}, {"member": "e⁻ + SnMe(NMe2)2 → Sn(NMe2)2⁻ + CH3", "ωB97M-V": 0.5, "PBE0-D3(BJ)": 0.49, "r²SCAN-D4": 0.37, "B2GP-PLYP-D3(BJ)": 0.44}, {"member": "e⁻ + SnMe(NMe2)3 → Sn(NMe2)3⁻ + CH3", "ωB97M-V": 0.42, "PBE0-D3(BJ)": 0.41, "r²SCAN-D4": 0.12, "B2GP-PLYP-D3(BJ)": 0.37}], "agreement": {"margin": 0.05, "all methods": {"on_each_member's_sign": {"agree": 4, "disagree": 0}, "on_each_pair's_order": {"agree": 6, "disagree": 0}}, "PBE0-D3(BJ) against ωB97M-V": {"on_each_member's_sign": {"agree": 4, "disagree": 0}, "on_each_pair's_order": {"agree": 6, "disagree": 0}, "mean_difference": -0.0875, "mean_absolute_difference_as_percent_of_the_mean_size": 9.0, "mean_absolute_difference_in_changes_between_members_as_percent_of_their_mean_size": 12.8}, "r²SCAN-D4 against ωB97M-V": {"on_each_member's_sign": {"agree": 4, "disagree": 0}, "on_each_pair's_order": {"agree": 6, "disagree": 0}, "mean_difference": -0.297, "mean_absolute_difference_as_percent_of_the_mean_size": 30.4, "mean_absolute_difference_in_changes_between_members_as_percent_of_their_mean_size": 17.7}, "B2GP-PLYP-D3(BJ) against ωB97M-V": {"on_each_member's_sign": {"agree": 4, "disagree": 0}, "on_each_pair's_order": {"agree": 6, "disagree": 0}, "mean_difference": -0.05, "mean_absolute_difference_as_percent_of_the_mean_size": 5.1, "mean_absolute_difference_in_changes_between_members_as_percent_of_their_mean_size": 2.0}, "CCSD(T) against ωB97M-V": {"on_each_member's_sign": {"agree": 2, "disagree": 0}, "on_each_pair's_order": {"agree": 1, "disagree": 0}, "mean_difference": -0.11, "mean_absolute_difference_as_percent_of_the_mean_size": 7.4, "mean_absolute_difference_in_changes_between_members_as_percent_of_their_mean_size": 17.4}}}]}